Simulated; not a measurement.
{"formula": "TmCu3Fe4O12", "space_group": "Im-3", "property": "orbital make-up of the electronic states", "method": {"name": "r²SCAN+U (U = 3 eV on Cu and 2.5 eV on Fe), with Löwdin's projections of the states", "program": "our DFT code", "known_error": "In our tests on eleven compounds of Cr to Ni, VASP's U, which acts on other orbitals than our DFT code's, gave the d states 1 to 9 points more of the valence edge, in one made the lowest empty state another band's, and moved the d states' centre up by up to 0.4 eV and the anion's p down by up to 0.6 in the five where those were compared, while another choice of orbitals often changes a share by 10 to 60% of itself."}, "notes": ["Our DFT code projects the states on free atoms' orbitals, made orthogonal by Löwdin's method, and our own script averages over energy, so counts and shares are approximate.", "A shell's centre is the mean energy of the middle 80% of its filled states, over all its element's atoms, and its marks are the means around their 10% and 90% points. Its count includes its share of the bonds, so a formally empty shell has one too.", "What a shell has below the lowest energy that is counted, as in the 2s bands of N, O and F, is left out, so its count can be short.", "Energies are from the valence-band top, and states are counted down to −12 eV. A shell may have gaps between its marks, so its centre is a mean and needn't be a level. Weight in a distant band can pull a mark far out, and the centre too.", "The U lowers the filled states of the shell that it acts on and raises the empty ones, so these figures depend on its size.", "The shares of the highest filled and the lowest empty state are means over any states that are degenerate with them. Those within 0.3 eV can differ, since a flatter band nearby can outweigh that state.", "The rest of the states lies in shells that aren't named, such as most elements' outer s, or in no orbital, as between the atoms. Most metals' empty p shells aren't projected on, so their neighbours' counts and shares take in part of that weight.", "The d shell of Tm is wide enough to take in part of the neighbours' states, so its weight in the filled states can be too high.", "The remaining notes are on the crystal's structure and ground state.", "The measured crystal that matches it was made under high pressure, and may be only metastable at normal pressure.", "Tm is calculated as trivalent, with its 4f electrons held in the core, so their moment and levels are left out. Its PAW file is pslibrary's, regenerated with an added f projector that was set by agreement with VASP.", "Tm's empty 4f level may really lie below the conduction band, and narrow the gap.", "In our tests on oxides, the gap in r²SCAN with a U missed measured ones by 0.5 eV on average, and was about as often too wide as too narrow.", "r²SCAN+U can choose the wrong magnetic order, or give one to a crystal that really has none."], "caution": "The crystal's structure or ground state is in some doubt; see the notes after the results.", "values": {"filled_shells": {"Tm 5d": {"electrons_per_atom": 1.1, "centre_eV": -3.27, "lower_mark_eV": -6.4, "upper_mark_eV": -1.0}, "Cu 3d": {"electrons_per_atom": 9.1, "centre_eV": -3.98, "lower_mark_eV": -5.7, "upper_mark_eV": -2.1}, "Fe 3d": {"electrons_per_atom": 5.6, "centre_eV": -5.52, "lower_mark_eV": -7.0, "upper_mark_eV": -1.5}, "O 2p": {"electrons_per_atom": 5.1, "centre_eV": -3.09, "lower_mark_eV": -6.2, "upper_mark_eV": -0.7}}, "shares_within_0.3_eV_of_the_valence_band_top_percent": {"O 2p": 72, "Fe 3d": 20, "Cu 3d": 4, "the rest": 3}, "shares_within_0.3_eV_of_the_conduction_band_bottom_percent": {"O 2p": 52, "Cu 3d": 33, "Fe 3d": 9, "Tm 5d": 1, "the rest": 4}, "shares_of_the_highest_filled_state_percent": {"O 2p": 72, "Fe 3d": 20, "Cu 3d": 5, "the rest": 3}, "shares_of_the_lowest_empty_state_percent": {"O 2p": 50, "Cu 3d": 35, "Fe 3d": 11, "the rest": 4}}, "structure": {"cell": {"a": 7.351}, "sites": [["Tm", "2a", 0, 0, 0], ["Cu", "6b", 0, 0.5, 0.5], ["Fe", "8c", 0.25, 0.25, 0.25], ["O", "24g", 0, 0.1645, 0.3063]], "relaxed_in": "r²SCAN+U (U = 3 eV on Cu and 2.5 eV on Fe)", "starting_structure": "a measured one from the Crystallography Open Database"}, "ground_state": {"method": "r²SCAN+U", "program": "our DFT code", "energy_above_hull_meV_per_atom": 61, "magnetic_order_without_4f_moments": "antiferromagnetic"}, "notes_on_the_results": {"notes": ["The remaining notes are on the crystal's structure and ground state.", "Against the structure on which the magnetic orders were first compared, the lowest one's relaxation shifts atoms by up to 0.10 Å.", "The electrons with a U may settle in several states, and this is the lowest that a search found in this cell."]}, "run_times": {"this_property": ["Our DFT code, r²SCAN+U single point with density of states (40 atoms, 4×4×4 k-mesh, 8×8×8 k-mesh for the density of states, spin-polarised): 67 s on 16 vCPUs (AMD EPYC)."]}}